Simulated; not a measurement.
{"material": "amorphous SiO₂/largely crystalline HfO₂ with an oxide layer of 50% Li and 50% Nb", "family": "dipole layers between amorphous silica and largely crystalline hafnia", "design": {"dopant": "Li", "codopant": "Nb", "share": 50}, "added_cations_1e14_per_cm2": {"Li": 3.63, "Nb": 3.63}, "method": "Learned potentials made this structure. NEP89 quenched the two films, and PET-MAD relaxed them, and then, with every mass set to 25 u, melted the middle of the stack at 5000 K, held it at 3200 K for 4.5 ps, cooled it to 1400 K in 9 ps and then to 100 K, and relaxed it. r²SCAN at 500 eV (PAW, Γ point, dipole correction) then relaxed it for up to 12 steps, towards 0.12 eV/Å. Atoms tagged 0 stayed where the potentials put them, and those tagged 2 moved as one body. The undoped stacks' and crystalline oxides' values were calculated beforehand in the DFT code, with the same PAW files. A threshold shift is the vacuum step of a blank, which is the same stack with a layer of HfO₂, less this stack's.", "check_against_measurements": "This method missed its check: for six elements, differences between mean shifts were 0.32 V off, where 0.25 was allowed and predicting no change gives 0.44. That supports a large change's direction, and not its size. The other quantities are unchecked. No measured shift was compared for Li. No measured shift was compared for Nb.", "limits": "There is no silicon channel, gate metal or fixed charge, and the layer was put at the interface by hand. The potentials have no explicit long-range electrostatics. PET-MAD's energies favour large dipoles more than r²SCAN's do, so it probably exaggerates differences between layers. The slab's free faces can set its gap. The melt's height is fixed by an assumed volume for each oxide, which the added thickness mostly repeats.", "note": "This is one small glass. Its step scatters from glass to glass by 0.6 to 1.2 V, depending on the layer, so only the mean of many is a prediction. A state's shares are as the DFT code divides it among the atoms, and another division would give other shares.", "zero_of_the_shifts": "The blank only adds HfO₂ to HfO₂, which should shift nothing, yet its vacuum step lies 0.26 ± 0.05 V from that of the stack with no layer, for an unknown cause. So the zero of these shifts is unsure by about that much, and those from the blank were mostly more negative than the measured ones.", "threshold_shift_of_all_cells_V": {"mean": -0.575, "standard_error": 0.079, "cells": 125, "mean_from_the_stack_with_no_layer": -0.315}, "r2SCAN": {"vacuum_step_hafnia_less_silica_eV": -0.036, "slab_gap_eV": 3.74, "highest_filled_state_shares": {"Si": 0.0, "O": 0.95, "Hf": 0.05, "Nb": 0.0, "Li": 0.0}, "lowest_empty_state_shares": {"Si": 0.0, "O": 0.34, "Hf": 0.09, "Nb": 0.57, "Li": 0.0}, "threshold_shift_V": -2.056, "largest_force_left_eV_per_angstrom": 0.085, "dopants": {"Li": {"effective_coordination_number": 3.28, "oxygen_bond_angstrom": 1.982, "share_of_its_oxygens_on_Si": 0.36, "share_of_its_oxygens_on_Hf": 0.79}, "Nb": {"effective_coordination_number": 4.47, "oxygen_bond_angstrom": 1.907, "share_of_its_oxygens_on_Si": 0.22, "share_of_its_oxygens_on_Hf": 0.67}}, "Si_O_Si_bridges": 44, "oxygens_on_one_Si": 8, "O_O_bonds": 0}, "structure_from_the_learned_potentials": {"cell_angstrom": [10.5, 10.5, 29.0], "elements": "Si O Si Si Si O O O O Si O O Si O O O O O Si O O Si O O Si Si O Si O Si O O O O Si O O Si O Si O O O Si Si O Si Si Si O Si O O O Si O O O O O O O O Si O O O O O Si O O O Hf Hf Hf Hf Hf Hf O Hf O Hf O O O O O Hf Hf O O O O Hf O O O Hf O O O O O Hf O O O O Hf Hf Hf Hf O O O O O O O O Hf O Hf O O O Hf O O O O Hf O O O O Hf O Hf O O Hf O Nb Li Nb O O O Nb O Nb O Li O O Li O O Li O O O", "tags": "11110110001110111110001100100110001001000111100100111100011001000011011112122121111121212221122221111212121121221211221111211221112211222222122211111111111111111111", "positions_angstrom": [[8.316, 8.995, 12.063], [9.218, 10.336, 12.322], [5.484, 6.674, 11.338], [2.105, 6.975, 9.663], [8.864, 7.868, 6.639], [9.511, 2.49, 12.872], [1.169, 5.668, 9.911], [5.533, 2.681, 6.976], [7.373, 4.471, 6.336], [2.384, 2.802, 9.192], [2.019, 7.809, 11.028], [9.487, 4.085, 10.55], [4.719, 4.928, 13.372], [10.433, 10.126, 8.867], [3.588, 9.789, 10.542], [8.992, 1.317, 10.163], [8.701, 8.479, 10.554], [3.304, 1.762, 9.959], [7.815, 7.472, 9.666], [9.747, 3.645, 5.688], [7.304, 3.575, 8.78], [9.928, 2.061, 6.068], [5.874, 5.979, 12.795], [3.982, 8.438, 17.761], [4.35, 5.27, 9.096], [6.373, 3.944, 7.487], [1.122, 7.117, 13.523], [0.784, 9.171, 7.855], [3.167, 4.187, 8.977], [1.667, 5.608, 13.462], [0.814, 4.765, 12.358], [6.188, 0.344, 5.958], [8.029, 0.079, 7.803], [1.421, 7.861, 8.541], [0.558, 4.445, 10.806], [2.064, 2.247, 7.729], [4.922, 0.519, 8.31], [6.172, 0.519, 12.124], [10.311, 8.581, 6.718], [8.949, 4.845, 6.469], [3.718, 6.763, 9.176], [1.534, 4.988, 14.946], [6.766, 9.545, 12.073], [8.557, 4.53, 9.326], [4.304, 0.533, 9.812], [1.906, 10.106, 7.172], [2.13, 1.106, 6.595], [8.904, 1.375, 11.842], [5.07, 1.144, 6.81], [5.334, 5.141, 7.828], [3.17, 8.708, 11.703], [4.427, 7.74, 11.884], [5.557, 0.983, 10.701], [7.983, 5.896, 9.902], [7.746, 10.481, 6.197], [3.649, 1.097, 6.012], [9.071, 6.394, 5.964], [5.14, 5.23, 10.528], [3.253, 2.541, 14.98], [9.815, 1.931, 7.697], [0.899, 1.515, 5.597], [2.677, 9.18, 13.171], [9.45, 4.824, 8.026], [9.256, 0.728, 8.635], [8.181, 7.773, 8.124], [7.981, 8.925, 5.758], [3.247, 5.545, 13.02], [7.314, 1.663, 12.138], [8.751, 1.072, 5.48], [1.609, 8.487, 14.262], [6.3, 7.576, 10.257], [1.205, 3.079, 10.23], [7.678, 9.215, 14.871], [7.241, 9.054, 23.091], [5.802, 7.454, 18.022], [8.991, 6.47, 21.992], [5.488, 1.219, 21.989], [3.53, 5.036, 19.363], [5.489, 6.468, 21.993], [8.99, 6.275, 19.917], [7.623, 4.805, 19.38], [3.538, 0.872, 17.971], [8.841, 2.137, 17.833], [3.242, 5.874, 17.43], [1.988, 10.349, 23.46], [7.218, 0.807, 17.924], [0.244, 5.062, 21.513], [2.194, 6.398, 19.765], [0.24, 9.057, 23.092], [1.989, 6.469, 21.996], [0.236, 10.311, 21.508], [2.007, 0.858, 19.943], [4.775, 4.609, 14.968], [3.738, 10.306, 21.505], [0.24, 3.805, 23.094], [7.241, 2.332, 21.702], [1.987, 2.655, 23.517], [5.4, 5.974, 19.576], [9.122, 7.413, 18.226], [1.484, 3.408, 17.076], [2.119, 3.548, 19.718], [8.991, 7.906, 23.519], [8.31, 7.682, 12.979], [5.489, 10.347, 23.462], [7.34, 10.006, 19.435], [0.241, 7.587, 21.701], [6.848, 3.292, 18.292], [3.976, 3.419, 17.925], [8.988, 10.348, 23.466], [3.765, 9.888, 19.381], [8.991, 1.219, 21.991], [3.74, 9.055, 23.09], [0.21, 10.202, 19.376], [1.989, 7.909, 23.52], [5.412, 0.932, 19.827], [4.93, 3.458, 12.728], [7.242, 10.305, 21.506], [3.739, 7.581, 21.704], [5.584, 8.851, 19.609], [8.949, 0.982, 19.791], [5.948, 7.319, 15.834], [5.474, 1.891, 18.004], [0.239, 2.339, 21.699], [9.434, 9.64, 15.795], [9.185, 3.536, 16.166], [7.241, 7.582, 21.702], [8.987, 5.097, 23.463], [1.961, 7.532, 17.746], [9.108, 8.922, 19.691], [0.329, 6.366, 17.774], [5.49, 2.655, 23.516], [3.736, 5.054, 21.51], [3.019, 4.281, 16.106], [9.277, 3.8, 18.964], [7.237, 5.056, 21.508], [3.739, 2.332, 21.702], [5.488, 5.096, 23.466], [3.738, 3.803, 23.093], [8.991, 2.656, 23.519], [1.987, 1.221, 21.988], [0.354, 1.38, 18.158], [5.49, 7.906, 23.516], [7.24, 3.803, 23.091], [1.989, 5.098, 23.472], [2.109, 2.227, 18.426], [4.194, 8.376, 15.777], [4.984, 2.251, 14.46], [6.932, 2.903, 14.502], [8.273, 5.34, 14.245], [7.454, 6.116, 17.901], [7.588, 7.341, 14.824], [1.915, 8.969, 19.219], [8.602, 3.555, 14.413], [9.164, 0.974, 16.181], [5.831, 3.066, 11.165], [5.44, 1.482, 16.056], [0.38, 9.48, 14.497], [0.089, 4.751, 16.681], [7.409, 8.65, 17.854], [8.997, 7.392, 16.014], [0.21, 4.971, 19.616], [5.104, 0.712, 13.313], [2.298, 8.108, 15.693], [10.443, 9.051, 17.535]]}, "structure_after_r2SCAN": {"cell_angstrom": [10.5, 10.5, 29.0], "elements": "Si O Si Si Si O O O O Si O O Si O O O O O Si O O Si O O Si Si O Si O Si O O O O Si O O Si O Si O O O Si Si O Si Si Si O Si O O O Si O O O O O O O O Si O O O O O Si O O O Hf Hf Hf Hf Hf Hf O Hf O Hf O O O O O Hf Hf O O O O Hf O O O Hf O O O O O Hf O O O O Hf Hf Hf Hf O O O O O O O O Hf O Hf O O O Hf O O O O Hf O O O O Hf O Hf O O Hf O Nb Li Nb O O O Nb O Nb O Li O O Li O O Li O O O", "tags": "11110110001110111110001100100110001001000111100100111100011001000011011112122121111121212221122221111212121121221211221111211221112211222222122211111111111111111111", "positions_angstrom": [[8.576, 8.911, 12.009], [9.5, 10.244, 12.218], [5.606, 6.617, 11.275], [2.129, 7.019, 9.689], [8.864, 7.868, 6.639], [9.817, 2.39, 12.758], [1.207, 5.714, 10.007], [5.533, 2.681, 6.976], [7.373, 4.471, 6.336], [2.384, 2.802, 9.192], [2.1, 7.942, 10.996], [9.522, 4.146, 10.587], [5.098, 4.732, 13.208], [10.433, 10.126, 8.867], [3.818, 9.783, 10.572], [9.039, 1.332, 10.138], [8.856, 8.407, 10.475], [3.337, 1.758, 9.962], [7.864, 7.458, 9.656], [9.747, 3.645, 5.688], [7.304, 3.575, 8.78], [9.928, 2.061, 6.068], [6.142, 5.894, 12.648], [4.689, 8.258, 17.666], [4.35, 5.27, 9.096], [6.373, 3.944, 7.487], [1.686, 6.954, 13.508], [0.784, 9.171, 7.855], [3.167, 4.187, 8.977], [2.07, 5.401, 13.42], [1.003, 4.666, 12.407], [6.188, 0.344, 5.958], [8.029, 0.079, 7.803], [1.421, 7.861, 8.541], [0.612, 4.448, 10.856], [2.064, 2.247, 7.729], [4.922, 0.519, 8.31], [6.386, 0.413, 12.054], [10.311, 8.581, 6.718], [8.949, 4.845, 6.469], [3.718, 6.763, 9.176], [2.045, 4.785, 14.907], [7.02, 9.455, 12.014], [8.582, 4.524, 9.339], [4.409, 0.579, 9.842], [1.906, 10.106, 7.172], [2.13, 1.106, 6.595], [9.123, 1.282, 11.814], [5.07, 1.144, 6.81], [5.334, 5.141, 7.828], [3.349, 8.69, 11.686], [4.49, 7.588, 11.861], [5.739, 0.977, 10.661], [7.962, 5.875, 9.883], [7.746, 10.481, 6.197], [3.649, 1.097, 6.012], [9.071, 6.394, 5.964], [5.215, 5.212, 10.461], [3.831, 2.34, 15.061], [9.815, 1.931, 7.697], [0.899, 1.515, 5.597], [3.001, 9.179, 13.174], [9.45, 4.824, 8.026], [9.256, 0.728, 8.635], [8.181, 7.773, 8.124], [7.981, 8.925, 5.758], [3.569, 5.174, 12.812], [7.544, 1.534, 12.164], [8.751, 1.072, 5.48], [2.088, 8.338, 14.277], [6.356, 7.612, 10.223], [1.187, 3.082, 10.196], [8.212, 9.089, 14.806], [8.001, 8.801, 22.97], [6.505, 7.248, 17.939], [9.751, 6.217, 21.872], [6.248, 0.965, 21.869], [4.277, 4.794, 19.264], [6.248, 6.214, 21.873], [9.734, 6.044, 19.788], [8.336, 4.603, 19.264], [4.263, 0.661, 17.857], [9.572, 1.958, 17.728], [3.978, 5.695, 17.341], [2.747, 10.096, 23.34], [7.961, 0.594, 17.771], [1.004, 4.808, 21.392], [2.927, 6.141, 19.646], [1.0, 8.804, 22.971], [2.748, 6.215, 21.876], [0.996, 10.057, 21.387], [2.752, 0.625, 19.813], [5.209, 4.501, 14.808], [4.497, 10.052, 21.385], [1.0, 3.551, 22.973], [8.0, 2.078, 21.581], [2.747, 2.402, 23.397], [6.139, 5.741, 19.475], [9.82, 7.215, 18.121], [2.102, 3.291, 17.101], [2.917, 3.282, 19.666], [9.75, 7.652, 23.398], [8.667, 7.572, 12.866], [6.248, 10.094, 23.342], [8.06, 9.799, 19.319], [1.0, 7.334, 21.581], [7.531, 3.083, 18.203], [4.675, 3.21, 17.777], [9.747, 10.094, 23.346], [4.486, 9.674, 19.269], [9.75, 0.966, 21.871], [4.5, 8.801, 22.97], [0.918, 9.983, 19.259], [2.749, 7.655, 23.4], [6.161, 0.7, 19.678], [5.427, 3.269, 12.622], [8.001, 10.051, 21.386], [4.498, 7.327, 21.584], [6.317, 8.625, 19.504], [9.678, 0.764, 19.658], [6.546, 7.135, 15.786], [6.203, 1.657, 17.847], [0.999, 2.085, 21.578], [9.9, 9.53, 15.81], [9.764, 3.465, 16.062], [8.0, 7.328, 21.582], [9.746, 4.843, 23.343], [2.685, 7.316, 17.678], [9.805, 8.696, 19.614], [1.032, 6.205, 17.631], [6.249, 2.402, 23.395], [4.495, 4.8, 21.39], [3.586, 4.134, 16.062], [9.997, 3.61, 18.836], [7.997, 4.802, 21.387], [4.498, 2.078, 21.582], [6.247, 4.843, 23.345], [4.498, 3.55, 22.973], [9.751, 2.402, 23.399], [2.746, 0.967, 21.868], [1.086, 1.164, 18.049], [6.25, 7.653, 23.396], [7.999, 3.549, 22.971], [2.749, 4.844, 23.352], [2.841, 2.014, 18.332], [4.827, 8.229, 15.719], [5.512, 2.096, 14.416], [7.408, 2.875, 14.525], [8.75, 5.259, 14.131], [8.16, 5.924, 17.791], [8.163, 7.193, 14.768], [2.618, 8.746, 19.117], [9.087, 3.479, 14.36], [9.868, 0.923, 16.015], [6.301, 2.896, 11.056], [6.097, 1.2, 15.906], [0.8, 9.242, 14.508], [0.716, 4.596, 16.566], [8.12, 8.469, 17.719], [9.615, 7.228, 15.891], [0.927, 4.781, 19.488], [5.352, 0.567, 13.264], [2.9, 7.967, 15.638], [11.046, 8.916, 17.45]]}, "run_times": ["melt and quench of 2 cells with the learned potential PET-MAD, 64 runs (164 atoms): 2,127 to 5,883 s each on 4 vCPUs (AMD EPYC, Intel Xeon).", "r²SCAN relaxation, 125 runs (164 atoms): 100 to 627 s each on 16 vCPUs (AMD EPYC, Intel Xeon).", "HSE06 single point, 4 runs (164 atoms): 667 to 823 s each on 16 vCPUs (AMD EPYC, Intel Xeon)."]}